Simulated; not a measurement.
{"material": "MgS/Al₀.₇₅Ga₀.₂₅As₀.₉₃₇₅Sb₀.₀₆₂₅ on Ge(110)", "family": "junctions between semiconductors of different families", "design": {"substrate": "Ge", "face": "110", "first": "MgS", "second": "Al0.75Ga0.25As0.9375Sb0.0625"}, "junction": "MgS/Al₀.₇₅Ga₀.₂₅As₀.₉₃₇₅Sb₀.₀₆₂₅ on Ge(110)", "substrate": "Ge", "face": "110", "method": "VASP. Each layer is strained to the substrate's lattice and relaxed in r²SCAN+rVV10. Its band edges are HSE06's, plus the shift that spin–orbit coupling gives the valence edge in r²SCAN. A superlattice of the two, relaxed in r²SCAN, lines them up. An alloy's conduction edge is the centre of its lowest unfolded valley. Its valence edge comes from the centre of its cell's three top levels, split again by the standard three-band formula, with its parents' calculated splitting under this strain and the cell's own strength of spin–orbit coupling.", "check_against_measurements": {"summary": "Against 14 measured junctions between families, the barrier for holes missed by 0.38 eV on average and by up to 0.75. Ten have germanium or its tin alloy as one side, six of them from one laboratory, and all ten steps came out too large in size. Only two join a III–V to a II–VI, and both came out about 0.2 eV too small. The other two, with silicon and copper chloride, came out 0.6 eV too small, and silicon-rich layers were left out of these rules after that was seen. Ten were measured on (001), where the offset depends on the interface's make-up, and all were calculated on (110). Barriers for electrons missed by 0.34 on average, their changes were no better than predicting none, and the gaps weren't scored.", "properties": {"barrier for holes": {"bar": "missed, with values 0.38 eV off on average against a bar of 0.34, though its error in a change is 0.17 where predicting no change has 0.49", "least_change_taken_as_resolved": "0.65 eV"}}, "failed": {"barrier for electrons": "an error in a change of 0.34 eV, against a bar of 0.17 and 0.33 for predicting no change"}}, "limits": "The atoms are at rest and the interfaces abrupt. Each layer is taken as coherent and uniform, whether or not it could be grown so. This method's gaps are mostly too small, by up to about 0.3 eV in cubic III–V compounds, 0.5 in cubic II–VI ones and 0.9 in ZnO, so it can close a narrow gap that is really open. Real interfaces between families mix and dope each other, which is left out. Against the centre of the top levels in cells of 256 atoms, in r²SCAN without spin–orbit coupling, an alloy's valence edge was mostly within 0.04 eV, but up to 0.12 too low in alloys of very unlike anions, whose highest, partly localised level lay up to 0.18 above it. The small cell also mixes the valleys, so the conduction edge can lie 0.3 eV above the cell's lowest level, and is then uncertain by about 0.1.", "definition": "A barrier is the step in energy that a carrier meets in passing from the first layer into the second, as the mean of the superlattice's two interfaces. For electrons it is the second layer's conduction edge less the first's, and for holes the first layer's valence edge less the second's.", "barriers_eV": {"HSE06": {"electrons": -0.177, "holes": -2.51}, "HSE06 with spin–orbit coupling": {"electrons": -0.177, "holes": -2.59}}, "alignment_as_calculated": "of type I, with both carriers in the second layer, though its smaller barrier is near enough to zero for the method's error to change the type", "first_layer": {"material": "MgS", "cell": "four atoms", "unstrained_a_by_Vegards_law_A": 5.647, "mean_strain_in_plane_percent": 0.05, "strain_along_growth_axis_percent": -0.14, "mean_tensile_stress_in_plane_GPa": -0.1, "mean_bond_lengths_A": {"Mg–S": 2.445}, "band_gap_eV": {"HSE06": 4.556, "HSE06 with spin–orbit coupling": 4.534}, "HSE06_valleys_above_conduction_edge_eV": {"Γ": [0.0], "X": [0.29, 0.29, 0.29], "Δ": [0.49, 0.49, 0.49], "L": [1.71, 1.71, 1.72, 1.72]}, "r2SCAN_splitting_of_top_two_valence_bands_eV": 0.008, "structure_before_relaxing": {"cell_A": [[3.995, 0.0, 0.0], [0.0, 5.65, 0.0], [0.0, 0.0, 3.992]], "symbols": ["Mg", "S", "Mg", "S"], "positions_A": [[0.0, 0.0, 0.998], [0.0, 1.412, 2.994], [1.998, 2.825, 2.994], [1.998, 4.238, 0.998]]}, "structure_after_relaxing": {"cell_A": [[3.995, 0.0, 0.0], [0.0, 5.65, 0.0], [0.0, 0.0, 3.988]], "symbols": ["Mg", "S", "Mg", "S"], "positions_A": [[-0.0, -0.001, 0.997], [0.0, 1.413, 2.991], [1.998, 2.824, 2.991], [1.998, 4.238, 0.997]]}}, "second_layer": {"material": "Al0.75Ga0.25As0.9375Sb0.0625", "cell": "one special quasirandom structure of 32 atoms", "unstrained_a_by_Vegards_law_A": 5.692, "mean_strain_in_plane_percent": -0.74, "strain_along_growth_axis_percent": 0.52, "mean_tensile_stress_in_plane_GPa": -1.2, "mean_bond_lengths_A": {"Al–As": 2.448, "Al–Sb": 2.588, "Ga–As": 2.452, "Ga–Sb": 2.568}, "band_gap_eV": {"HSE06": 1.869, "HSE06 with spin–orbit coupling": 1.766}, "HSE06_valleys_above_conduction_edge_eV": {"X": [0.05, 0.06, 0.0], "Δ": [0.16, 0.15, 0.1], "Γ": [0.45], "L": [0.61, 0.61, 0.49, 0.48]}, "splitting_of_top_two_valence_bands_from_its_parents_under_this_strain_eV": 0.059, "small_cells_own_highest_level_above_the_valence_edge_eV": 0.01, "structure_before_relaxing": {"cell_A": [[7.99, 0.0, 0.0], [0.0, 11.3, 0.0], [0.0, 0.0, 8.086]], "symbols": ["Al", "As", "Al", "As", "Al", "As", "Al", "As", "Al", "As", "Al", "As", "Al", "As", "Ga", "As", "Al", "As", "Al", "As", "Ga", "As", "Al", "As", "Ga", "As", "Al", "As", "Ga", "As", "Al", "Sb"], "positions_A": [[0.0, 0.0, 1.011], [0.0, 1.412, 3.032], [1.998, 2.825, 3.032], [1.998, 4.238, 1.011], [0.0, 0.0, 5.053], [0.0, 1.412, 7.075], [1.998, 2.825, 7.075], [1.998, 4.238, 5.053], [0.0, 5.65, 1.011], [0.0, 7.062, 3.032], [1.998, 8.475, 3.032], [1.998, 9.888, 1.011], [0.0, 5.65, 5.053], [0.0, 7.062, 7.075], [1.998, 8.475, 7.075], [1.998, 9.888, 5.053], [3.995, 0.0, 1.011], [3.995, 1.412, 3.032], [5.993, 2.825, 3.032], [5.993, 4.238, 1.011], [3.995, 0.0, 5.053], [3.995, 1.412, 7.075], [5.993, 2.825, 7.075], [5.993, 4.238, 5.053], [3.995, 5.65, 1.011], [3.995, 7.062, 3.032], [5.993, 8.475, 3.032], [5.993, 9.888, 1.011], [3.995, 5.65, 5.053], [3.995, 7.062, 7.075], [5.993, 8.475, 7.075], [5.993, 9.888, 5.053]]}, "structure_after_relaxing": {"cell_A": [[7.99, 0.0, 0.0], [0.0, 11.3, 0.0], [0.0, 0.0, 8.092]], "symbols": ["Al", "As", "Al", "As", "Al", "As", "Al", "As", "Al", "As", "Al", "As", "Al", "As", "Ga", "As", "Al", "As", "Al", "As", "Ga", "As", "Al", "As", "Ga", "As", "Al", "As", "Ga", "As", "Al", "Sb"], "positions_A": [[0.007, 0.006, 1.01], [0.014, 1.439, 3.014], [2.001, 2.854, 3.023], [1.993, 4.224, 1.012], [0.096, 0.098, 5.06], [0.013, 1.441, 7.102], [2.001, 2.855, 7.092], [1.995, 4.232, 5.057], [0.015, 5.632, 1.012], [0.022, 7.029, 3.02], [1.998, 8.478, 3.029], [1.998, 9.883, 1.013], [0.001, 5.655, 5.057], [0.02, 7.028, 7.095], [2.0, 8.481, 7.084], [1.993, 9.882, 5.055], [3.989, 0.004, 1.01], [3.979, 1.433, 3.016], [5.987, 2.835, 3.035], [5.991, 4.231, 1.01], [3.912, 0.078, 5.059], [3.979, 1.435, 7.098], [5.987, 2.836, 7.078], [5.995, 4.233, 5.058], [3.974, 5.627, 1.011], [3.976, 7.032, 3.017], [5.993, 8.394, 2.934], [5.992, 9.891, 1.013], [3.993, 5.651, 5.057], [3.979, 7.031, 7.097], [5.995, 8.398, 7.182], [5.995, 9.877, 5.057]]}}, "superlattice_before_relaxing": {"cell_A": [[7.99, 0.0, 0.0], [0.0, 11.3, 0.0], [0.0, 0.0, 32.134]], "symbols": ["Mg", "S", "Mg", "S", "Mg", "S", "Mg", "S", "Mg", "S", "Mg", "S", "Mg", "S", "Mg", "S", "Mg", "S", "Mg", "S", "Mg", "S", "Mg", "S", "Mg", "S", "Mg", "S", "Mg", "S", "Mg", "S", "Mg", "S", "Mg", "S", "Mg", "S", "Mg", "S", "Mg", "S", "Mg", "S", "Mg", "S", "Mg", "S", "Mg", "S", "Mg", "S", "Mg", "S", "Mg", "S", "Mg", "S", "Mg", "S", "Mg", "S", "Mg", "S", "Al", "As", "Al", "As", "Al", "As", "Al", "As", "Al", "As", "Al", "As", "Al", "As", "Ga", "As", "Al", "As", "Al", "As", "Ga", "As", "Al", "As", "Ga", "As", "Al", "As", "Ga", "As", "Al", "Sb", "Al", "As", "Al", "As", "Al", "As", "Al", "As", "Al", "As", "Al", "As", "Al", "As", "Ga", "As", "Al", "As", "Al", "As", "Ga", "As", "Al", "As", "Ga", "As", "Al", "As", "Ga", "As", "Al", "Sb"], "positions_A": [[7.99, 11.299, 0.997], [7.99, 1.413, 2.991], [1.998, 2.824, 2.991], [1.998, 4.238, 0.997], [7.99, 11.299, 4.984], [7.99, 1.413, 6.978], [1.998, 2.824, 6.978], [1.998, 4.238, 4.984], [7.99, 11.299, 8.972], [7.99, 1.413, 10.966], [1.998, 2.824, 10.966], [1.998, 4.238, 8.972], [7.99, 11.299, 12.96], [7.99, 1.413, 14.953], [1.998, 2.824, 14.953], [1.998, 4.238, 12.96], [7.99, 5.649, 0.997], [7.99, 7.063, 2.991], [1.998, 8.474, 2.991], [1.998, 9.888, 0.997], [7.99, 5.649, 4.984], [7.99, 7.063, 6.978], [1.998, 8.474, 6.978], [1.998, 9.888, 4.984], [7.99, 5.649, 8.972], [7.99, 7.063, 10.966], [1.998, 8.474, 10.966], [1.998, 9.888, 8.972], [7.99, 5.649, 12.96], [7.99, 7.063, 14.953], [1.998, 8.474, 14.953], [1.998, 9.888, 12.96], [3.995, 11.299, 0.997], [3.995, 1.413, 2.991], [5.993, 2.824, 2.991], [5.993, 4.238, 0.997], [3.995, 11.299, 4.984], [3.995, 1.413, 6.978], [5.993, 2.824, 6.978], [5.993, 4.238, 4.984], [3.995, 11.299, 8.972], [3.995, 1.413, 10.966], [5.993, 2.824, 10.966], [5.993, 4.238, 8.972], [3.995, 11.299, 12.96], [3.995, 1.413, 14.953], [5.993, 2.824, 14.953], [5.993, 4.238, 12.96], [3.995, 5.649, 0.997], [3.995, 7.063, 2.991], [5.993, 8.474, 2.991], [5.993, 9.888, 0.997], [3.995, 5.649, 4.984], [3.995, 7.063, 6.978], [5.993, 8.474, 6.978], [5.993, 9.888, 4.984], [3.995, 5.649, 8.972], [3.995, 7.063, 10.966], [5.993, 8.474, 10.966], [5.993, 9.888, 8.972], [3.995, 5.649, 12.96], [3.995, 7.063, 14.953], [5.993, 8.474, 14.953], [5.993, 9.888, 12.96], [0.007, 0.006, 16.96], [0.014, 1.439, 18.964], [2.001, 2.854, 18.974], [1.993, 4.224, 16.962], [0.096, 0.098, 21.01], [0.013, 1.441, 23.052], [2.001, 2.855, 23.042], [1.995, 4.232, 21.008], [0.015, 5.632, 16.962], [0.022, 7.029, 18.97], [1.998, 8.478, 18.979], [1.998, 9.883, 16.964], [0.001, 5.655, 21.007], [0.02, 7.028, 23.045], [2.0, 8.481, 23.034], [1.993, 9.882, 21.005], [3.989, 0.004, 16.96], [3.979, 1.433, 18.966], [5.987, 2.835, 18.986], [5.991, 4.231, 16.96], [3.912, 0.078, 21.01], [3.979, 1.435, 23.049], [5.987, 2.836, 23.029], [5.995, 4.233, 21.008], [3.974, 5.627, 16.962], [3.976, 7.032, 18.968], [5.993, 8.394, 18.884], [5.992, 9.891, 16.963], [3.993, 5.651, 21.007], [3.979, 7.031, 23.047], [5.995, 8.398, 23.132], [5.995, 9.877, 21.008], [0.007, 0.006, 25.052], [0.014, 1.439, 27.056], [2.001, 2.854, 27.065], [1.993, 4.224, 25.054], [0.096, 0.098, 29.102], [0.013, 1.441, 31.144], [2.001, 2.855, 31.134], [1.995, 4.232, 29.099], [0.015, 5.632, 25.054], [0.022, 7.029, 27.062], [1.998, 8.478, 27.071], [1.998, 9.883, 25.055], [0.001, 5.655, 29.099], [0.02, 7.028, 31.137], [2.0, 8.481, 31.126], [1.993, 9.882, 29.097], [3.989, 0.004, 25.052], [3.979, 1.433, 27.058], [5.987, 2.835, 27.077], [5.991, 4.231, 25.052], [3.912, 0.078, 29.101], [3.979, 1.435, 31.14], [5.987, 2.836, 31.12], [5.995, 4.233, 29.1], [3.974, 5.627, 25.053], [3.976, 7.032, 27.059], [5.993, 8.394, 26.976], [5.992, 9.891, 25.055], [3.993, 5.651, 29.099], [3.979, 7.031, 31.139], [5.995, 8.398, 31.224], [5.995, 9.877, 29.099]]}, "superlattice_after_relaxing": {"cell_A": [[7.99, 0.0, 0.0], [0.0, 11.3, 0.0], [0.0, 0.0, 32.134]], "symbols": ["Mg", "S", "Mg", "S", "Mg", "S", "Mg", "S", "Mg", "S", "Mg", "S", "Mg", "S", "Mg", "S", "Mg", "S", "Mg", "S", "Mg", "S", "Mg", "S", "Mg", "S", "Mg", "S", "Mg", "S", "Mg", "S", "Mg", "S", "Mg", "S", "Mg", "S", "Mg", "S", "Mg", "S", "Mg", "S", "Mg", "S", "Mg", "S", "Mg", "S", "Mg", "S", "Mg", "S", "Mg", "S", "Mg", "S", "Mg", "S", "Mg", "S", "Mg", "S", "Al", "As", "Al", "As", "Al", "As", "Al", "As", "Al", "As", "Al", "As", "Al", "As", "Ga", "As", "Al", "As", "Al", "As", "Ga", "As", "Al", "As", "Ga", "As", "Al", "As", "Ga", "As", "Al", "Sb", "Al", "As", "Al", "As", "Al", "As", "Al", "As", "Al", "As", "Al", "As", "Al", "As", "Ga", "As", "Al", "As", "Al", "As", "Ga", "As", "Al", "As", "Ga", "As", "Al", "As", "Ga", "As", "Al", "Sb"], "positions_A": [[7.998, 11.203, 0.962], [7.983, 1.24, 3.018], [1.995, 2.627, 2.986], [1.996, 4.107, 1.009], [7.99, 11.128, 5.006], [7.989, 1.246, 6.995], [1.996, 2.654, 6.972], [1.996, 4.06, 4.972], [7.989, 11.132, 8.99], [7.99, 1.246, 10.988], [1.997, 2.653, 10.947], [1.996, 4.07, 8.961], [7.989, 11.124, 12.982], [7.989, 1.281, 14.987], [2.002, 2.717, 14.949], [1.998, 4.076, 12.923], [7.998, 5.547, 1.008], [7.992, 6.902, 3.038], [1.995, 8.312, 2.962], [1.996, 9.761, 0.966], [7.991, 5.473, 5.012], [7.99, 6.893, 6.999], [1.996, 8.307, 6.969], [1.996, 9.719, 4.97], [7.99, 5.479, 8.992], [7.991, 6.891, 10.99], [1.997, 8.304, 10.956], [1.996, 9.72, 8.965], [7.991, 5.474, 12.987], [7.989, 6.941, 14.982], [2.011, 8.381, 14.982], [1.996, 9.727, 12.937], [3.984, 11.201, 0.967], [3.998, 1.241, 3.02], [5.991, 2.644, 2.967], [5.99, 4.109, 0.966], [3.992, 11.129, 5.006], [3.994, 1.246, 6.996], [5.991, 2.656, 6.966], [5.991, 4.065, 4.964], [3.993, 11.132, 8.99], [3.994, 1.244, 10.989], [5.991, 2.655, 10.953], [5.992, 4.069, 8.962], [3.995, 11.121, 12.982], [3.997, 1.276, 14.987], [5.99, 2.733, 14.974], [5.991, 4.076, 12.934], [3.983, 5.543, 1.014], [3.99, 6.904, 3.039], [5.992, 8.293, 3.022], [5.99, 9.747, 1.034], [3.991, 5.473, 5.011], [3.992, 6.893, 6.997], [5.991, 8.301, 6.981], [5.991, 9.723, 4.997], [3.993, 5.479, 8.99], [3.993, 6.892, 10.985], [5.991, 8.298, 10.941], [5.992, 9.723, 8.963], [3.994, 5.482, 12.99], [3.996, 6.937, 14.974], [5.979, 8.379, 14.936], [5.993, 9.73, 12.906], [0.003, 0.092, 16.999], [0.016, 1.612, 18.937], [1.999, 3.041, 18.967], [1.985, 4.342, 16.922], [0.097, 0.267, 20.988], [0.014, 1.609, 23.034], [2.002, 3.024, 23.044], [1.994, 4.402, 21.011], [0.01, 5.738, 16.978], [0.025, 7.201, 18.938], [1.996, 8.664, 18.989], [2.0, 10.015, 16.969], [0.001, 5.827, 20.986], [0.019, 7.199, 23.028], [2.001, 8.65, 23.041], [1.995, 10.051, 21.017], [3.994, 0.094, 17.005], [3.98, 1.614, 18.942], [5.993, 3.013, 19.003], [6.005, 4.351, 16.967], [3.917, 0.245, 20.986], [3.982, 1.603, 23.031], [5.989, 3.005, 23.038], [5.999, 4.402, 21.023], [3.985, 5.694, 17.034], [3.977, 7.212, 18.951], [5.999, 8.575, 18.85], [5.993, 10.018, 16.902], [3.996, 5.818, 20.994], [3.982, 7.203, 23.033], [5.997, 8.573, 23.135], [5.999, 10.038, 20.996], [0.008, 0.176, 25.035], [0.015, 1.606, 27.035], [2.001, 3.024, 27.078], [1.994, 4.393, 25.06], [0.095, 0.288, 29.091], [0.018, 1.583, 31.14], [2.002, 2.967, 31.111], [1.994, 4.41, 29.118], [0.015, 5.803, 25.037], [0.021, 7.202, 27.042], [1.998, 8.65, 27.074], [1.999, 10.054, 25.059], [-0.003, 5.832, 29.079], [0.012, 7.139, 31.136], [1.998, 8.54, 31.034], [1.995, 10.065, 29.101], [3.99, 0.175, 25.035], [3.981, 1.603, 27.038], [5.99, 3.004, 27.084], [5.993, 4.4, 25.059], [3.92, 0.265, 29.088], [3.976, 1.573, 31.141], [5.988, 2.93, 31.079], [5.995, 4.403, 29.112], [3.976, 5.798, 25.038], [3.979, 7.208, 27.04], [5.996, 8.573, 27.002], [5.993, 10.06, 25.066], [3.997, 5.829, 29.074], [3.977, 7.132, 31.141], [5.988, 8.484, 31.222], [6.001, 10.052, 29.149]]}, "run_times": ["r²SCAN+rVV10 relaxation of a strained layer in VASP, 2 runs (4 to 32 atoms): 58 to 990 s each on 16 vCPUs (AMD EPYC, Intel Xeon).", "r²SCAN and HSE06 levels of a strained layer in VASP, 2 runs (4 to 32 atoms): 86 to 1,037 s each on 16 vCPUs (AMD EPYC).", "r²SCAN levels of a strained layer, without and with spin–orbit coupling, in VASP, 2 runs (4 to 32 atoms): 33 to 443 s each on 16 vCPUs (AMD EPYC, Intel Xeon).", "r²SCAN relaxation of the superlattice in VASP (128 atoms): 4,925 s on 60 vCPUs (AMD EPYC)."]}